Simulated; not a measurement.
{"formula": "La6In5Sb", "space_group": "Immm", "property": "electric field gradients and quadrupole couplings", "method": {"name": "r²SCAN", "program": "dft", "known_error": "In our tests on 74 crystals, 83 quadrupole couplings of various elements lay typically 10% from the measured ones, and within 25% four times in five, though small ones can be far off."}, "notes": ["The gradients are for atoms at rest. Vzz is the tensor's principal value of largest size. A coupling is the size of eQVzz/h, for the isotope's tabulated quadrupole moment Q (Stone, IAEA, INDC(NDS)-0833, 2021). A site's number counts its element's sites in the structure's order.", "Spin–orbit coupling is left out, which can move the gradients at and beside In and Sb. In our tests it moved some heavy elements' by next to nothing, and Bi's in Bi₂Se₃ by over half."], "values": {"sites": {"La1": {"Vzz_1e21_V_per_m2": -4.62, "asymmetry": 0.48, "isotope": "139La", "quadrupole_coupling_size_MHz": 23.0, "highest_NQR_line_MHz": 4.82}, "La2": {"Vzz_1e21_V_per_m2": -4.38, "asymmetry": 0.02, "isotope": "139La", "quadrupole_coupling_size_MHz": 21.8, "highest_NQR_line_MHz": 4.68}, "In1": {"Vzz_1e21_V_per_m2": -15.6, "asymmetry": 0.12, "isotope": "115In", "quadrupole_coupling_size_MHz": 292, "highest_NQR_line_MHz": 48.6}, "In2": {"Vzz_1e21_V_per_m2": -8.54, "asymmetry": 0.01, "isotope": "115In", "quadrupole_coupling_size_MHz": 159, "highest_NQR_line_MHz": 26.6}, "In3": {"Vzz_1e21_V_per_m2": -12.3, "asymmetry": 0.28, "isotope": "115In", "quadrupole_coupling_size_MHz": 229, "highest_NQR_line_MHz": 37.9}, "Sb": {"Vzz_1e21_V_per_m2": -7.87, "asymmetry": 0.12, "Vzz_axis": "along b", "isotope": "121Sb", "quadrupole_coupling_size_MHz": 103, "highest_NQR_line_MHz": 30.9}}}, "structure": {"cell": {"a": 5.233, "b": 8.888, "c": 15.827}, "sites": [["La", "4g", 0, 0.2578, 0], ["La", "8l", 0, 0.2441, 0.3371], ["In", "2b", 0, 0.5, 0.5], ["In", "4i", 0, 0, 0.1647], ["In", "4j", 0.5, 0, 0.317], ["Sb", "2c", 0.5, 0.5, 0]], "relaxed_in": "r²SCAN", "starting_structure": "a calculated one from the Alexandria database"}, "ground_state": {"method": "r²SCAN", "program": "dft", "energy_above_hull_meV_per_atom": 83, "magnetic_order": "none"}, "notes_on_the_results": {"notes": ["By Löwdin's projections, Sb's p orbital along the axis of Vzz holds 1.23 electrons, and the two across it 1.19 each on average. These counts move charge from anions to cations, so they compare only between sites with like neighbours, and to about 0.03 electron. In our tests an imbalance of under 0.2 electron followed the gradient poorly.", "At La1, La2, In1, In2 and In3, a coarser mesh of k-points may change the gradient by up to a quarter, or by 0.04 × 10²¹ V/m² where it is small."]}, "run_times": {"this_property": ["r²SCAN single point with electric field gradients, 2 runs (12 atoms): 10 s (240 k-points) and 18 s (480 k-points) on 16 vCPUs (AMD EPYC).", "r²SCAN single point (12 atoms, 240 k-points): 12 s on 16 vCPUs (AMD EPYC).", "Together these used 11 vCPU-minutes."]}}